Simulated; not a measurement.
{"formula": "Sc5CS5", "space_group": "C2/m", "property": "electric field gradients and quadrupole couplings", "method": {"name": "r²SCAN", "program": "dft", "known_error": "In our tests on 74 crystals, 83 quadrupole couplings of various elements lay typically 10% from the measured ones, and within 25% four times in five, though small ones can be far off."}, "notes": ["The gradients are for atoms at rest. Vzz is the tensor's principal value of largest size. A coupling is the size of eQVzz/h, for the isotope's tabulated quadrupole moment Q (Stone, IAEA, INDC(NDS)-0833, 2021). A site's number counts its element's sites in the structure's order."], "caution": "Some of these results are doubtful; see the notes after them.", "structure": {"cell": {"a": 11.468, "b": 5.114, "c": 7.176, "beta": 108.65}, "sites": [["Sc", "2a", 0, 0, 0], ["Sc", "4i", 0.3482, 0, 0.6912], ["Sc", "4i", 0.3513, 0, 0.1582], ["C", "2b", 0, 0.5, 0], ["S", "2d", 0, 0.5, 0.5], ["S", "4i", 0.1679, 0, 0.834], ["S", "4i", 0.1748, 0, 0.3309]], "relaxed_in": "r²SCAN", "starting_structure": "a calculated one from the Alexandria database"}, "values": {"sites": {"Sc1": {"Vzz_1e21_V_per_m2": -1.56, "asymmetry": 0.34, "Vzz_axis": "along b (towards a neighbouring C)", "isotope": "45Sc", "quadrupole_coupling_size_MHz": 8.32, "highest_NQR_line_MHz": 1.76}, "Sc2": {"Vzz_1e21_V_per_m2": -1.57, "asymmetry": 0.09, "Vzz_axis": "towards a neighbouring C", "isotope": "45Sc", "quadrupole_coupling_size_MHz": 8.36, "highest_NQR_line_MHz": 1.79}, "Sc3": {"Vzz_1e21_V_per_m2": 2.2, "asymmetry": 0.97, "Vzz_axis": "along b (towards a neighbouring S)", "isotope": "45Sc", "quadrupole_coupling_size_MHz": 11.7, "highest_NQR_line_MHz": 2.26}, "C": {"Vzz_1e21_V_per_m2": 1.24, "asymmetry": 0.04}, "S1": {"Vzz_1e21_V_per_m2": -2.8, "asymmetry": 0.75, "isotope": "33S", "quadrupole_coupling_size_MHz": 4.7, "highest_NQR_line_MHz": 2.56}, "S2": {"Vzz_1e21_V_per_m2": -1.73, "asymmetry": 0.04, "isotope": "33S", "quadrupole_coupling_size_MHz": 2.91, "highest_NQR_line_MHz": 1.45}, "S3": {"Vzz_1e21_V_per_m2": -1.18, "asymmetry": 0.61, "isotope": "33S", "quadrupole_coupling_size_MHz": 1.99, "highest_NQR_line_MHz": 1.05}}}, "ground_state": {"method": "r²SCAN", "program": "dft", "energy_above_hull_meV_per_atom": 27, "magnetic_order": "none"}, "notes_on_the_results": {"notes": ["At C, S1, S2 and S3, a coarser mesh of k-points may change the gradient by up to a quarter, or by 0.04 × 10²¹ V/m² where it is small.", "Where the asymmetry is near 1, Vzz's sign and axis say little.", "The remaining notes are on the crystal's structure and ground state.", "The ground state's Fermi level lies about 0.8 eV above a gap of about 0.6 eV, with 1 electron between them for every 11 atoms."]}, "run_times": {"this_property": ["r²SCAN single point with electric field gradients, 2 runs (11 atoms): 10 s (480 k-points) and 21 s (972 k-points) on 16 vCPUs (AMD EPYC)."]}}